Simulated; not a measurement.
{"formula": "Ca2Pd3Bi", "space_group": "R-3m", "property": "electric field gradients and quadrupole couplings", "method": {"name": "r²SCAN", "program": "our DFT code", "known_error": "In our tests on 74 crystals, 83 quadrupole couplings of various elements lay typically 10% from the measured ones, and within 25% four times in five, though small ones can be far off."}, "notes": ["The gradients are for atoms at rest. Vzz is the tensor's principal value of largest size. A coupling is the size of eQVzz/h, for the isotope's tabulated quadrupole moment Q (Stone, IAEA, INDC(NDS)-0833, 2021, and for Bi arXiv:2503.19488). The gradients are calculated with harder PAW data than usual, which can change the gradients at elements other than Bi by about a tenth.", "Spin–orbit coupling is left out, which can move the gradients at and beside Bi. In our tests it moved some heavy elements' by next to nothing, and Bi's in Bi₂Se₃ by over half.", "The gradient at Pd is what is left of large parts that cancel. In our repeats of gradients over 0.3 × 10²¹ V/m² that passed our other checks, our DFT code's and VASP's sizes differed by over a quarter at 3 of 36 sites of Pd and 12 of 55 of Pt."], "caution": "Some of these results are doubtful; see the notes after them.", "values": {"sites": {"Ca": {"Vzz_1e21_V_per_m2": -0.48, "asymmetry": 0.0, "isotope": "43Ca", "quadrupole_coupling_size_MHz": 0.478, "highest_NQR_line_MHz": 0.102}, "Pd": {"Vzz_1e21_V_per_m2": -7.8, "asymmetry": 0.01, "isotope": "105Pd", "quadrupole_coupling_size_MHz": 125, "highest_NQR_line_MHz": 37.4}, "Bi": {"Vzz_1e21_V_per_m2": 20.5, "asymmetry": 0.0, "Vzz_axis": "along c", "isotope": "209Bi", "quadrupole_coupling_size_MHz": 209, "highest_NQR_line_MHz": 34.8}}}, "structure": {"cell": {"a": 5.691, "c": 13.555}, "sites": [["Ca", "6c", 0, 0, 0.3774], ["Pd", "9d", 0.5, 0, 0.5], ["Bi", "3a", 0, 0, 0]], "relaxed_in": "r²SCAN", "starting_structure": "a calculated one from the Alexandria database"}, "ground_state": {"method": "r²SCAN", "program": "our DFT code", "energy_above_hull_meV_per_atom": 85, "magnetic_order": "none"}, "notes_on_the_results": {"notes": ["By Löwdin's projections, Bi's p orbital along the axis of Vzz holds 1.09 electrons, and the two across it 1.25 each on average. These counts move charge from anions to cations, so they compare only between sites with like neighbours, and to about 0.03 electron. In our tests an imbalance of under 0.2 electron followed the gradient poorly.", "At Ca and Pd, a coarser mesh of k-points may change the gradient by up to a quarter, or by 0.04 × 10²¹ V/m² where it is small."]}, "run_times": {"this_property": ["Our DFT code, r²SCAN single point with electric field gradients (6 atoms, 15×15×15 k-mesh, 800 eV cutoff): 67 s on 16 vCPUs (Intel Xeon).", "Our DFT code, r²SCAN single point with electric field gradients (6 atoms, 12×12×12 k-mesh, 800 eV cutoff): 91 s on 4 vCPUs (Intel Xeon).", "Our DFT code, r²SCAN single point (6 atoms, 9×9×9 k-mesh): 15 s on 4 vCPUs (Intel Xeon).", "Together these used 25 vCPU-minutes."]}}